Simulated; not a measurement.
{"formula": "CuIn4", "space_group": "P4/mmm", "property": "optical response and colour of a metal", "method": {"name": "r²SCAN", "program": "dft", "known_error": "In our tests on 21 metals, its reflectance near 633 nm missed the measured one by 4 percentage points in the median, but by 19 to 28 in copper, TiN and AuAl₂, and in an earlier test by 38 in VN."}, "notes": ["The spectrum is that of independent particles, without local fields or spin–orbit coupling. The free electrons' damping isn't calculated, but taken as 0.1 eV. The transitions between bands are smeared by 0.1 eV, and their lifetimes, which would smooth peaks and dips, are left out.", "A reflectance is a flat surface's at normal incidence, and the colour is that of its mirror reflection in daylight. They and ε are means over polarisations. The film is free-standing and has that mean ε, and the sunlight is AM1.5G. The sphere is far smaller than the wavelength, and a value for a range is a mean over photon energy.", "r²SCAN puts the filled d bands of Cu too high, so any transitions from them begin too low, in a true metal by some tenths of an eV.", "The lowest plasmon is taken as the first energy at which ε₁ rises through zero with an ε₂ under 2, or under 5 if that zero is sharp. The strongest peak of energy loss can lie far higher. Over 8 eV ε₁ often grazes zero, so the plasmon can be many eV wide, and another zero could have counted. Its energy hasn't been tested against measurement."], "structure": {"cell": {"a": 4.412, "c": 6.129}, "sites": [["Cu", "1a", 0, 0, 0], ["In", "4i", 0, 0.5, 0.2592]], "relaxed_in": "r²SCAN", "starting_structure": "a calculated one from the Alexandria database"}, "values": {"unscreened_plasma_energy_of_free_electrons_eV": 7.81, "least_unscreened_plasma_energy_over_polarisations_eV": 7.74, "polarisation_of_plasmon_and_onset": "none, as they are those of the mean ε", "lowest_plasmon_eV": 11.49, "interband_onset_eV": null, "reflectance_percent": {"450 nm": 85, "550 nm": 84, "633 nm": 83, "650 nm": 82}, "permittivity_at_633_nm": {"ε1": -31, "ε2": 22}, "interband_ε2": {"0.5 eV": 98, "0.75 eV": 59, "1 eV": 46, "1.25 eV": 38, "1.5 eV": 40, "2 eV": 20, "3 eV": 4.8, "5 eV": 2.8}, "plasmonic_quality_−ε1/ε2_at_633_nm": 1.4, "colour_CIELAB": {"L*": 93, "a*": 0, "b*": -1, "C*": 1}, "sunlight_absorbed_by_an_opaque_piece_percent": 17, "daylight_through_a_10_nm_film_percent": 16, "width_of_hyperbolic_range_eV": 0.0, "absorption_of_a_small_sphere_in_water_um2_per_um3": {"400 to 700 nm": 6.5, "700 to 1350 nm": 2.1}, "mean_interband_ε2_from_800_to_2500_nm": 50}, "ground_state": {"method": "r²SCAN", "program": "dft", "energy_above_hull_meV_per_atom": 34, "magnetic_order": "none"}, "notes_on_the_results": {"notes": ["The free electrons' plasma energy is 7.81 eV (7.7 across c and 7.9 along c). With the transitions between bands, the lowest plasmon lies at 11.49 eV, where the mean ε₁ rises through zero and ε₂, with the free electrons' part, is 0.40.", "The mean ε₂ of the transitions between bands is already over 1 at 0.3 eV, the lowest energy that is looked at, so no onset is given. A clear window, in which it stays under 1 just above the plasmon, is looked for only where the plasmon lies under 5 eV.", "At 633 nm, depending on the polarisation, it reflects 80% across c and 87% along c, a contrast of 7 points.", "The absorption of a small sphere of it in water has no strong, clear peak between 0.5 and 5 eV, but rises to 171 μm² per μm³ by 5 eV. The sphere's plasmon needs ε₁ near −3.5 and a small ε₂.", "The remaining notes are on the crystal's structure and ground state.", "The crystal's relaxation began in space group P4/nbm with 10 atoms in the primitive cell, and ended within 0.03 Å of the higher symmetry of space group P4/mmm."]}, "run_times": {"this_property": ["r²SCAN single point with independent-particle optics (5 atoms, 490 k-points, 245-point k-mesh for the optics, 73 bands, k·p interpolation between the k-points): 52 s on 4 vCPUs (Intel Xeon)."]}}